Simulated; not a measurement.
{"formula": "PtCuIn4", "space_group": "P4/mmm", "property": "electric field gradients and quadrupole couplings", "method": {"name": "r²SCAN", "program": "dft", "known_error": "In our tests on 74 crystals, 83 quadrupole couplings of various elements lay typically 10% from the measured ones, and within 25% four times in five, though small ones can be far off."}, "notes": ["Spin–orbit coupling is left out, which can move the gradients at and beside Pt and In. In our tests it moved some heavy elements' by next to nothing, and Bi's in Bi₂Se₃ by over half."], "caution": "Some of these results are doubtful; see the notes after them.", "structure": {"cell": {"a": 4.495, "c": 6.35}, "sites": [["Pt", "1a", 0, 0, 0], ["Cu", "1d", 0.5, 0.5, 0.5], ["In", "4i", 0, 0.5, 0.2545]], "relaxed_in": "r²SCAN", "starting_structure": "a calculated one from the Alexandria database"}, "values": {"sites": null}, "ground_state": {"method": "r²SCAN", "program": "dft", "energy_above_hull_meV_per_atom": 0, "magnetic_order": "none"}, "notes_on_the_results": {"notes": ["The gradients are for atoms at rest. Vzz is the tensor's principal value of largest size, in 10²¹ V/m², and η its asymmetry. None is given as a value, since a gradient at Pt didn't settle.", "The gradient at Pt didn't settle, since its Vzz of about +0.13 changes by 0.17 on a coarser mesh of k-points.", "Vzz at other sites: Cu −0.01, In +3.05. Vzz at Cu is unsure, since it changes much with the k-points.", "At another element's site that isn't called unsure, a coarser mesh of k-points may change the gradient by up to a quarter, or by 0.04 × 10²¹ V/m² where it is small."]}, "run_times": {"this_property": ["r²SCAN single point with electric field gradients (6 atoms, 2,916 k-points, 800 eV cutoff): 26 s on 16 vCPUs (AMD EPYC).", "r²SCAN single point with electric field gradients (6 atoms, 1,372 k-points, 800 eV cutoff): 43 s on 4 vCPUs (AMD EPYC).", "Together these used 9.8 vCPU-minutes."]}}